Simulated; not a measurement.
{"formula": "Sr2YOsO6", "space_group": "P2_1/c", "property": "electric field gradients and quadrupole couplings", "method": {"name": "r²SCAN", "program": "dft", "known_error": "These runs use the DFT code's usual PAW data, as the ground state did."}, "notes": ["The gradients are for atoms at rest. Vzz is the tensor's principal value of largest size. A coupling is the size of eQVzz/h, for the isotope's tabulated quadrupole moment Q (Stone, IAEA, INDC(NDS)-0833, 2021). A site's number counts its element's sites in the structure's order.", "Spin–orbit coupling is left out, which can move the gradients at and beside Os. In our tests it moved some heavy elements' by next to nothing, and Bi's in Bi₂Se₃ by over half.", "We haven't compared a gradient at Os with measurement, so the known error doesn't cover it.", "The gradients are those of the magnetic state, whose order, uneven filling of the orbitals or slight distortion can give a site a gradient or an asymmetry that the structure's symmetry forbids. Where it makes a site's atoms differ, the largest is given. An NQR line leaves out the hyperfine field of that order, which would split it.", "The gradient at Os depends on how its open d shell is filled, which spin–orbit coupling, left out here, can change. In our tests on four salts of Fe with nearly degenerate d orbitals, the splittings were mostly 1.6 to 3 times too large.", "The remaining notes are on the crystal's structure and ground state.", "The magnetic orders were compared without spin–orbit coupling, which is strong on Os, and can change which is lowest.", "r²SCAN can choose the wrong magnetic order, or give one to a crystal that really has none."], "caution": "Some of these results are doubtful; see the notes after them.", "structure": {"cell": {"a": 5.779, "b": 5.825, "c": 9.997, "beta": 125}, "sites": [["Sr", "4e", 0.2581, 0.0337, 0.7507], ["Y", "2a", 0, 0, 0], ["Os", "2d", 0.5, 0, 0.5], ["O", "4e", 0.1945, 0.0176, 0.2661], ["O", "4e", 0.2675, 0.6996, 0.0371], ["O", "4e", 0.3421, 0.2292, 0.0389]], "relaxed_in": "r²SCAN", "starting_structure": "a calculated one from the Materials Project"}, "values": {"sites": {"Sr": {"Vzz_1e21_V_per_m2": -4.31, "asymmetry": 0.53, "isotope": "87Sr", "quadrupole_coupling_size_MHz": 31.8, "highest_NQR_line_MHz": 5.17}, "Y": {"Vzz_1e21_V_per_m2": 0.92, "asymmetry": 0.52}, "Os": {"Vzz_1e21_V_per_m2": 1.13, "asymmetry": 0.82, "Vzz_axis": "at 26° to its shortest bond (to O)", "isotope": "189Os", "quadrupole_coupling_size_MHz": 23.5, "highest_NQR_line_MHz": 13.0}, "O1": {"Vzz_1e21_V_per_m2": 5.23, "asymmetry": 0.21, "isotope": "17O", "quadrupole_coupling_size_MHz": 3.24, "highest_NQR_line_MHz": 0.963}, "O2": {"Vzz_1e21_V_per_m2": 5.18, "asymmetry": 0.31, "isotope": "17O", "quadrupole_coupling_size_MHz": 3.2, "highest_NQR_line_MHz": 0.944}, "O3": {"Vzz_1e21_V_per_m2": 5.3, "asymmetry": 0.33, "isotope": "17O", "quadrupole_coupling_size_MHz": 3.28, "highest_NQR_line_MHz": 0.964}}}, "ground_state": {"method": "r²SCAN", "program": "dft", "energy_above_hull_meV_per_atom": 0, "magnetic_order": "antiferromagnetic"}, "notes_on_the_results": {"notes": ["By Löwdin's projections in the DFT code, Os's d orbitals hold 5.68 electrons, and dxy + dx²−y² − (dxz + dyz)/2 − dz² is 0.00, with z along the axis of Vzz. These counts move charge from anions to cations, so they compare only between sites with like neighbours, and to about 0.03 electron. A positive imbalance makes Vzz more positive, but uneven p orbitals, which aren't counted, often outweigh it.", "Where the asymmetry is near 1, Vzz's sign and axis say little.", "The remaining notes are on the crystal's structure and ground state.", "Without a U, the gap in r²SCAN of a compound with moments on an open d shell can be several times too narrow."]}, "run_times": {"this_property": ["r²SCAN single point with electric field gradients (20 atoms, 150 k-points, spin-polarised): 4.0 min on 4 vCPUs (Intel Xeon).", "r²SCAN single point (20 atoms, 150 k-points, spin-polarised): 45 s on 16 vCPUs (AMD EPYC).", "Together these used 28 vCPU-minutes."]}}